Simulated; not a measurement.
{"property": "adsorption energy", "adsorbate": "SiMe3(NHSiMe3)", "adsorbate_name": "hexamethyldisilazane", "adsorbate_formula": "C6H19NSi2", "surface": "Ir(111), with a quarter layer of O in fcc hollows (2×2)", "series": ["Adsorption of trimethylsilyl compounds, Me3SiX, on Ir(111), with a quarter layer of O in fcc hollows (2×2), changing the group X", "Adsorption of SiMe3(NHSiMe3) on metals with adsorbed O, changing the metal, with its usual cover of O"], "definition": "The energy of the slab with one adsorbate, less those of the relaxed clean slab and the free adsorbate, so that a negative one means binding. It has no zero-point, thermal or spin–orbit term.", "method": "Plane-wave PAW DFT, with a dipole correction and Gaussian smearing of 0.2 eV, extrapolated to none. r²SCAN+rVV10 relaxed the slabs at a cutoff of 570 eV with a shifted 2×2 mesh, and their energies are single points with a shifted 3×3 mesh. rev-vdW-DF2 and vdW-DF2 each relaxed the lowest structure and its references again, with no search of its own (so a looser form may be lower in it) and with the slab scaled to its own lattice, at 510 eV (570 for vdW-DF2). The free adsorbate is in a box, at Γ with 0.01 eV of smearing, relaxed from a conformer that the learned potential OrbMol chose. The DFT code's cutoffs are the middle of a smooth edge, and its single points have its search for lower electronic states. The slab's runs have no spin.", "slab": "The slab was cut from the bulk crystal, with 4 atomic layers. The lowest 2 are held at the bulk's places. Its cell has 64 Ir and 4 O, and one adsorbate on one side, which is 0.98 per nm².", "search": "The learned potential PET-MAD with D3 and another learned potential proposed poses from 240 starts and 48 further moves. DFT took a few steps in 10 trials, and went on to relax 4. The search was for the whole molecule, and didn't look for its reactions, whose products may lie much lower. Starts were put in contact, so a barrier may lie between the gas and a structure here.", "known_errors": "This sort of face wasn't checked against measurements. On others r²SCAN+rVV10 mostly bound small adsorbates too strongly, with mean errors of 23% for atoms, radicals and CO on bare metals, 31% for other molecules there and 41% on bare conducting compounds. Against the RPA on its own structures, on Cu, Ru, Mo and TiN, r²SCAN+rVV10 bound molecules more strongly by 0.42 eV on average (44%, in 38 cases), and atoms and radicals by 0.45 eV (12%, in 17). rev-vdW-DF2 did so by 21% and 13%. In 70 random cases, two searches that were at least as thorough as this one differed by over 0.05 eV in five (by up to 1.2 eV, or about 50%), and in a sixth only one of them found a minimum with the molecule whole. So a lower structure is missed in a few per cent or more. In 25 cases, 1.3 to 2 times the area moved the energy by 0.02 eV on average (1%), and 0.19 at most. On ten metallic faces two more held layers moved CO's and O's energies by 0.06 eV on average (2%), and by 0.13 at most. ", "adsorption_energy_eV": {"r²SCAN+rVV10": -1.27, "rev-vdW-DF2": -1.0, "vdW-DF2": -0.83}, "agreement": "The 3 functionals agree on the sign. They span 0.44 eV, or 35% of r²SCAN+rVV10's value.", "log10_of_the_desorption_rate_per_s": {"about": "Only an estimate, which takes the binding energy for the barrier. Its prefactor of 1e16 per second is assumed, and could be off by two or three powers of ten. Each 0.1 eV of error in the energy is about another, and r²SCAN+rVV10 mostly binds too strongly, so the true rate is probably higher, and may lie outside the range. A reaction may come first.", "150 °C": {"r²SCAN+rVV10": 1, "range_over_the_functionals": [1, 6]}, "300 °C": {"r²SCAN+rVV10": 5, "range_over_the_functionals": [5, 9]}}, "in_r²SCAN+rVV10": {"geometry": {"about": "A bond here is a distance within 0.4 Å of the sum of two covalent radii, or 0.3 Å with H.", "binding": "1 of its H is bonded to 1 Ir of the surface. It donates 1 hydrogen bond.", "bonds_to_the_surface": {"adsorbate H (which had bonds to 1 C) to surface Ir": {"ang": [1.96], "bond_index_ICOBI": [0.08]}}, "hydrogen_bonds_ang": [{"adsorbate N–H···O": 2.08}], "height_of_its_lowest_C_over_the_outermost_O_ang": 1.49, "its_most_changed_bonds_free_and_adsorbed_ang": {"C–H": [[1.093, 1.132], [1.092, 1.111], [1.093, 1.096], [1.092, 1.089]], "Si–C": [[1.871, 1.909], [1.869, 1.878], [1.869, 1.863], [1.871, 1.865]], "Si–N": [[1.732, 1.716], [1.732, 1.735]]}, "largest_move_in_the_slab_but_for_H_ang": {"Ir": 0.06}, "shortest_distance_to_its_periodic_images_ang": 3.66}, "parts_of_the_energy_eV": {"straining_the_slab": 0.05, "straining_the_adsorbate": 0.18, "between_its_periodic_images_without_the_slab": -0.03, "joining_the_two_in_those_shapes": -1.47}, "rVV10's_term_within_the_whole_eV": -0.82, "bader_charges_e": {"net_on_the_adsorbate's_atoms": 0.18, "at_its_closest_bonds_before_and_after": {"adsorbate H (which had bonds to 1 C)": [0.0, -0.02], "surface Ir": [-0.06, 0.0]}}, "dipole_of_the_free_adsorbate_debye": 0.47, "work_function_clean_and_covered_eV": [5.76, 4.89], "d_band_centre_of_the_clean_site_from_the_fermi_level_eV": {"Ir": -2.27}, "other_relaxed_structures": [{"binding": "1 of its H is bonded to 1 Ir of the surface.", "closest_bonds": ["adsorbate H (which had bonds to 1 C) to surface Ir, 2.00 Å"], "energy_from_the_same_zero_eV": -1.23}, {"binding": "2 of its H are each bonded to 1 Ir of the surface.", "closest_bonds": ["adsorbate H (which had bonds to 1 C) to surface Ir, 2.00 Å", "adsorbate H (which had bonds to 1 C) to surface Ir, 2.00 Å"], "energy_from_the_same_zero_eV": -1.21}], "structure": {"about": "In Å, from the slab's nearest atom, with z along the outward normal.", "cell_ang": [[10.844, 0.0, 0.0], [-5.422, 9.391, 0.0], [0.0, 0.0, 32.0]], "adsorbate": ["Si 2.57 -2.87 4.26", "C 2.82 -3.22 6.08", "H 2.19 -4.05 6.41", "H 3.86 -3.48 6.29", "H 2.56 -2.35 6.68", "C 2.97 -4.41 3.26", "H 2.37 -5.27 3.56", "H 4.03 -4.68 3.30", "H 2.73 -4.20 2.19", "C 3.70 -1.46 3.77", "H 3.52 -0.57 4.37", "H 3.56 -1.19 2.72", "H 4.75 -1.74 3.89", "C -1.89 -1.67 4.11", "Si -0.10 -1.14 4.14", "C 0.37 -0.24 5.71", "C 0.10 0.11 2.71", "N 0.91 -2.51 3.92", "H -2.10 -2.23 3.19", "H -2.56 -0.81 4.13", "H -2.13 -2.31 4.96", "H 0.21 -0.88 6.58", "H 1.42 0.06 5.70", "H -0.24 0.66 5.83", "H -0.58 0.95 2.79", "H -0.21 -0.58 1.87", "H 1.14 0.44 2.62", "H 0.52 -3.14 3.22"], "nearest_atoms_of_the_slab": ["Ir 0.00 0.00 0.00", "O -0.01 -3.14 1.21", "Ir 2.71 -4.70 -0.04", "O 2.71 1.56 1.22", "O -2.71 1.56 1.22", "Ir -1.43 -2.33 0.00", "O 5.41 -3.13 1.23", "Ir 4.01 -2.31 0.01", "Ir 1.42 -2.32 0.00", "Ir 2.72 -0.07 0.00", "Ir -2.73 -0.07 0.01", "Ir -1.30 2.39 0.01", "Ir 1.30 2.39 0.01", "Ir 5.42 -4.76 0.01", "Ir 5.42 0.00 -0.06", "Ir -0.01 -4.77 0.01", "Ir -4.02 -2.32 0.02", "Ir 1.29 -7.02 0.02"]}}, "as_the_other_functionals_relaxed_it": {"rev-vdW-DF2": {"lattice_longer_by_percent": 0.6, "binding": "Its H is near enough to the surface's Ir for a long or partial bond. It donates 1 hydrogen bond.", "distance_from_its_H_to_Ir_ang": 2.02}, "vdW-DF2": {"lattice_longer_by_percent": 4.0, "binding": "Its H is near enough to the surface's Ir for a long or partial bond. It donates 1 hydrogen bond.", "distance_from_its_H_to_Ir_ang": 2.39}}, "orbital_levels_from_the_vacuum_eV": {"about": "An empty level within 1.2 eV of the vacuum is left out.", "r²SCAN+rVV10": {"free_adsorbate": {"highest_filled": -5.75}}}, "runs_below": "They are those on the slab with its adsorbate, and any that ran out of memory. The references' had like inputs, and are left out with their warnings. The first steps were stopped after six on purpose, which the DFT code can call a failure.", "run_times": ["run in the DFT code that needed more memory: 43 s on 8 vCPUs (AMD EPYC).", "relaxations with a learned potential, and not DFT (96 atoms): 50 s on one shared H100.", "search for poses with the learned potential PET-MAD-S 1.6.0 and D3 (96 atoms): 1,614 s on 16 vCPUs (AMD EPYC).", "r²SCAN+rVV10 first steps from several poses in the DFT code, 3 runs (96 atoms): 946 to 2,623 s each on 8 vCPUs (AMD EPYC, Intel Xeon).", "r²SCAN+rVV10 relaxation, 4 runs (96 atoms): 234 to 2,074 s each on 8 vCPUs (AMD EPYC, Intel Xeon).", "r²SCAN+rVV10 single point, 3 runs (96 atoms): 289 to 1,149 s each on 16 vCPUs (AMD EPYC, Intel Xeon).", "rev-vdW-DF2 relaxation (96 atoms): 224 s on 8 vCPUs (AMD EPYC).", "rev-vdW-DF2 single point (96 atoms): 156 s on 16 vCPUs (Intel Xeon).", "vdW-DF2 relaxation (96 atoms): 865 s on 8 vCPUs (Intel Xeon).", "vdW-DF2 single point (96 atoms): 107 s on 16 vCPUs (AMD EPYC)."]}